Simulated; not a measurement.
{"formula": "C15H12ClN3O", "space_group": "P-1", "property": "relaxed structure and formation energy", "method": {"name": "r²SCAN+rVV10", "program": "dft", "known_error": "On molecular and organic crystals with hydrogen in our tests, none with a Hubbard U, it put 14 formation energies 0.1 eV per atom below their measured enthalpies, and made volumes 5% too small, on average. Its competing phases and elements may have used any of our builds. Put on one zero, their energies agreed within 0.13 meV per atom in nine of ten, but about one magnetic run in fifty ended in another state."}, "notes": ["The hull is built from a list of measured and predicted phases of these elements, in the same method. Most of those were relaxed by a learned potential and then loosely by DFT, which in a few left the potential's cell as it was.", "The formation energy leaves out zero-point energy, which matters with so much hydrogen.", "The cohesive energy is relative to free atoms, and not to free molecules.", "An organic compound can lie far above the hull and still keep, since its bonds change only over high barriers.", "The groups are judged by their atoms' distances, and leave out bonds to metals.", "A label such as C1 counts that element's sites, in the structure's order.", "The formation energy is relative to graphite, H₂ molecules, O₂ molecules, N₂ molecules and Cl₂ molecules.", "Our list of phases has no other structure of this formula, so none was compared.", "In a crystal of molecules, the gap in r²SCAN+rVV10 was typically 35 to 45% narrower than by G₀W₀ in our tests."], "values": {"formation_energy_eV_per_atom": -0.04, "energy_above_hull_meV_per_atom": 285, "cohesive_energy_eV_per_atom": 5.11, "band_gap_eV": 3.05, "gap_is_direct": true, "least_direct_gap_eV": 3.05, "density_g_per_cm3": 1.55, "volume_Å3_per_atom": 9.56, "magnetic_order": "none", "covalent_groups_of_non_metals_per_formula_unit": {"C15H12ClN3O": 1}, "dimensions_of_bonding": 0, "is_polar": false, "nearest_neighbours_Å": {"C–H": 1.08, "C–O": 1.22, "N–N": 1.3, "C–N": 1.36, "C–C": 1.38, "C–Cl": 1.74}, "neighbours": {"C1": "2 H at 1.09 and 1.10 Å (105° apart) and 2 C at 1.51 Å (C–C–C 111°)", "C2": "1 O at 1.22 Å and 2 C at 1.49 and 1.51 Å", "C3": "2 H at 1.09 Å (107° apart), 1 N at 1.45 Å and 1 C at 1.51 Å (N–C–C 112°)", "C4": "3 C (2 at 1.40 and 1 at 1.49 Å)", "C5, C6, C7, C9, C11, C13, C14 and C15": "1 H at 1.08 Å and 2 C at 1.38 to 1.41 Å (C–C–C 116 to 122°)", "C8": "2 C at 1.38 and 1.39 Å (122° apart) and 1 Cl at 1.74 Å", "C10 and C12": "1 N at 1.36 to 1.37 Å and 2 C at 1.40 to 1.41 Å", "H1, H2, H3, H4, H5, H6, H7, H8, H9, H10, H11 and H12": "1 C at 1.08 to 1.10 Å", "O": "1 C at 1.22 Å", "N1": "1 N at 1.35 Å and 2 C at 1.36 and 1.45 Å", "N2": "2 N at 1.30 and 1.35 Å (109° apart)", "N3": "1 N at 1.30 Å and 1 C at 1.37 Å (N–N–C 108°)", "Cl": "1 C at 1.74 Å"}, "lowest_mixture_of_other_formulas": [{"formula": "C", "share_of_atoms": 0.469}, {"formula": "NH3·H2O", "space_group": "Pbca", "share_of_atoms": 0.219, "formation_energy_eV_per_atom": -0.675}, {"formula": "NH4Cl", "space_group": "P-43m", "share_of_atoms": 0.188, "formation_energy_eV_per_atom": -0.706, "structure_is_from": "the Materials Project"}, {"formula": "NH3", "space_group": "P2_13", "share_of_atoms": 0.125, "formation_energy_eV_per_atom": -0.365, "structure_is_from": "the Materials Project"}], "energy_above_that_mixture_meV_per_atom": 285}, "structure": {"cell": {"a": 7.097, "b": 7.893, "c": 11.275, "alpha": 93.77, "beta": 96.55, "gamma": 101.77}, "sites": [["C", "2i", 0.0268, 0.3182, 0.2258], ["C", "2i", 0.0541, 0.8119, 0.691], ["C", "2i", 0.1307, 0.4879, 0.2962], ["C", "2i", 0.1269, 0.9961, 0.7408], ["C", "2i", 0.1299, 0.051, 0.8614], ["C", "2i", 0.1929, 0.1166, 0.6616], ["C", "2i", 0.1971, 0.2253, 0.9021], ["C", "2i", 0.2625, 0.2887, 0.7046], ["C", "2i", 0.2652, 0.3459, 0.8243], ["C", "2i", 0.2786, 0.7905, 0.2502], ["C", "2i", 0.3041, 0.8937, 0.3587], ["C", "2i", 0.3298, 0.8568, 0.1429], ["C", "2i", 0.3845, 0.068, 0.3547], ["C", "2i", 0.4095, 0.0338, 0.1408], ["C", "2i", 0.4358, 0.1366, 0.2477], ["H", "2i", 0.0343, 0.5412, 0.3499], ["H", "2i", 0.091, 0.6649, 0.8414], ["H", "2i", 0.0828, 0.9577, 0.9239], ["H", "2i", 0.1265, 0.264, 0.1754], ["H", "2i", 0.1864, 0.0742, 0.5678], ["H", "2i", 0.1982, 0.2711, 0.9948], ["H", "2i", 0.2511, 0.4662, 0.3586], ["H", "2i", 0.2603, 0.8414, 0.4402], ["H", "2i", 0.3199, 0.4813, 0.8572], ["H", "2i", 0.4092, 0.1554, 0.436], ["H", "2i", 0.4512, 0.0892, 0.06], ["H", "2i", 0.4989, 0.274, 0.2501], ["O", "2i", 0.059, 0.7679, 0.5857], ["N", "2i", 0.2073, 0.6182, 0.2186], ["N", "2i", 0.2151, 0.5806, 0.101], ["N", "2i", 0.2873, 0.7219, 0.0542], ["Cl", "2i", 0.3481, 0.437, 0.6052]], "relaxed_in": "r²SCAN+rVV10", "before_relaxation": {"source": "a measured one from the Crystallography Open Database", "space_group": "P-1", "cell": {"a": 7.492, "b": 7.986, "c": 11.449, "alpha": 92.95, "beta": 96.71, "gamma": 102.84}, "sites": [["C", "2i", 0.0279, 0.3142, 0.225], ["C", "2i", 0.0543, 0.8163, 0.694], ["C", "2i", 0.1213, 0.4836, 0.2928], ["C", "2i", 0.1286, 0.9995, 0.7422], ["C", "2i", 0.1306, 0.0547, 0.8594], ["C", "2i", 0.1984, 0.1186, 0.6653], ["C", "2i", 0.2, 0.2259, 0.8983], ["C", "2i", 0.2696, 0.2878, 0.7062], ["C", "2i", 0.2708, 0.3442, 0.8228], ["C", "2i", 0.2725, 0.7847, 0.2489], ["C", "2i", 0.2964, 0.8852, 0.355], ["C", "2i", 0.3273, 0.8519, 0.1454], ["C", "2i", 0.3786, 0.056, 0.3523], ["C", "2i", 0.4104, 0.0273, 0.1447], ["C", "2i", 0.4347, 0.1259, 0.2489], ["H", "2i", 0.0322, 0.5251, 0.3346], ["H", "2i", 0.0689, 0.6684, 0.834], ["H", "2i", 0.0849, 0.976, 0.912], ["H", "2i", 0.1171, 0.2707, 0.1845], ["H", "2i", 0.1969, 0.084, 0.5864], ["H", "2i", 0.199, 0.2618, 0.9768], ["H", "2i", 0.2188, 0.4656, 0.3511], ["H", "2i", 0.2588, 0.8392, 0.4235], ["H", "2i", 0.3184, 0.4593, 0.8494], ["H", "2i", 0.3979, 0.1281, 0.4213], ["H", "2i", 0.4474, 0.0744, 0.0764], ["H", "2i", 0.4899, 0.2427, 0.2514], ["O", "2i", 0.0598, 0.7743, 0.5915], ["N", "2i", 0.2001, 0.6145, 0.2171], ["N", "2i", 0.211, 0.579, 0.1018], ["N", "2i", 0.2867, 0.7204, 0.0571], ["Cl", "2i", 0.3596, 0.4342, 0.6085]]}}, "measured": ["Measured at an unlisted temperature: a = 7.492 Å, b = 7.986 Å, c = 11.449 Å, α = 92.95°, β = 96.71° and γ = 102.84° (Acta Crystallographica E, 2007; COD 2212355). The relaxed volume is 7.5% smaller. In the measured cell, the relaxed fractional coordinates put every atom but H within 0.10 Å of its measured place, and every H within 0.26 Å. A measured place of H is often rough, above all where it was found with X-rays, which hardly see H and put it too near the atom that it is bonded to."], "notes_on_the_results": {"notes": ["DFT reaches this structure both by itself and after a learned potential has taken the relaxation's first steps. No distortion of lower symmetry was looked for, except any that an order of spins or orbitals brings, so the crystal may be unstable against one.", "Its volume ends 7% smaller than in the measured structure from which it began. The calculation leaves out thermal and zero-point expansion.", "The strongest bonds, judged by their lengths, form separate C₁₅H₁₂ON₃Cl groups, and the shortest contact between those is H–H at 2.16 Å. Between atoms other than H it is C–O at 3.35 Å.", "No moments survive from a start with parallel spins.", "The band gap is direct, at the zone-boundary point k = (0.5, 0, 0). The valence bands are as high at a point near k = (0.45, 0.1, −0.22), to within 0.01 eV. Here k is in the reciprocal axes of the conventional cell."]}, "run_times": {"relaxation_and_ground_state": ["The learned potential PET-MAD, first guess at the structure, which DFT may not use (64 atoms): 53 s on 4 vCPUs (AMD EPYC).", "r²SCAN+rVV10 single point, 2 runs (64 atoms, 18 k-points, spin-polarised): 14 to 16 s each on 16 vCPUs (AMD EPYC).", "r²SCAN+rVV10 relaxation, 5 runs (64 atoms): from 13 s (18 k-points, 2 steps) to 46 s (18 k-points, 15 steps) on 16 vCPUs (AMD EPYC), summing to 2.0 min.", "r²SCAN+rVV10 single point with band energies, 2 runs (64 atoms, 18 k-points): 19 s (bands at 30 k-points) and 24 s (bands at 53 k-points) on 16 vCPUs.", "Together these used 56 vCPU-minutes."]}}